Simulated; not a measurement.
{"formula": "BaAgBiTe3", "space_group": "P2_1/m", "property": "relaxed structure and formation energy", "method": {"name": "r²SCAN+rVV10", "program": "dft"}, "notes": ["A learned potential took the relaxation's first steps, and DFT finished it. No distortion of lower symmetry was looked for, except any that an order of spins or orbitals brings, so the crystal may be unstable against one.", "The values with spin–orbit coupling rest on a further run, with no atom moved. All the others leave it out. In our tests on four compounds of Pb, formation energies lay 0.12 eV per atom below measured enthalpies on average without the coupling, and 0.03 below with it.", "The hull is built from a list of measured and predicted phases of these elements, in the same method. Most of those were relaxed by a learned potential and then loosely by DFT, which in a few left the potential's cell as it was.", "In our tests the cohesive energies of 22 transition metals missed by 0.4 eV per atom on average, and a compound carries its elements' errors in proportion.", "Without spin–orbit coupling, which lowers free atoms of Tl, Pb, Bi and Po, the cohesive energy is too high.", "A label such as Te1 counts that element's sites, in the structure's order.", "Our list of phases has no other structure of this formula, so none was compared.", "Its two gaps alone don't show whether spin–orbit coupling has inverted the bands.", "r²SCAN+rVV10 puts Cu's and Ag's filled d levels too high, so such a compound's gap is typically 0.6 to 1.1 eV too narrow, and can close.", "With spin–orbit coupling a gap in r²SCAN+rVV10 is usually too narrow, unless the bands are inverted, so it needn't be nearer the real one than the gap without."], "values": {"formation_energy_eV_per_atom": -0.842, "energy_above_hull_meV_per_atom": 4, "cohesive_energy_eV_per_atom": 3.42, "band_gap_eV": 0.97, "gap_is_direct": false, "least_direct_gap_eV": 1.06, "density_g_per_cm3": 6.78, "volume_Å3_per_atom": 34.15, "magnetic_order": "none", "formation_energy_with_spin_orbit_eV_per_atom": -0.797, "band_gap_with_spin_orbit_eV": 0.3, "least_direct_gap_with_spin_orbit_eV": 0.38, "dimensions_of_bonding": 3, "is_polar": false, "nearest_neighbours_Å": {"Ag–Te": 2.88, "Bi–Te": 3.09, "Ba–Te": 3.48}, "neighbours": {"Ag": "4 Te (1 at 2.88, 2 at 2.90 and 1 at 2.93 Å), 2 Ag at 2.93 Å and 1 Ba at 3.66 Å [AgTe₄ tetrahedron, angles 103 to 119°]", "Ba": "7 Te at 3.48 to 3.66 Å and 1 Ag at 3.66 Å", "Bi": "6 Te (1 at 3.09, 2 at 3.14 and 3 at 3.15 Å) [BiTe₆ octahedron, angles 87 to 95°]", "Te1": "1 Ag at 2.93 Å, 2 Bi at 3.14 Å and 3 Ba (2 at 3.55 and 1 at 3.66 Å)", "Te2": "3 Bi (1 at 3.09 and 2 at 3.15 Å) and 2 Ba at 3.53 Å", "Te3": "3 Ag (1 at 2.88 and 2 at 2.90 Å), 1 Bi at 3.15 Å and 2 Ba at 3.48 Å"}, "shortest_distances_of_other_pairs_Å": {"Ag–Bi": 3.87}, "lowest_mixture_of_other_formulas": [{"formula": "Bi2Te3", "space_group": "R-3m", "share_of_atoms": 0.417, "formation_energy_eV_per_atom": -0.268, "structure_is_from": "the Materials Project"}, {"formula": "BaAg2Te2", "space_group": "Pnma", "share_of_atoms": 0.417, "formation_energy_eV_per_atom": -0.917, "structure_is_from": "the Materials Project"}, {"formula": "BaTe", "space_group": "Fm-3m", "share_of_atoms": 0.167, "formation_energy_eV_per_atom": -2.114, "structure_is_from": "the Materials Project"}], "energy_above_that_mixture_meV_per_atom": 4}, "structure": {"cell": {"a": 9.26, "b": 4.551, "c": 10.009, "beta": 103.71}, "sites": [["Ag", "2e", 0.073, 0.25, 0.0804], ["Ba", "2e", 0.1878, 0.25, 0.7546], ["Bi", "2e", 0.6715, 0.25, 0.6504], ["Te", "2e", 0.1045, 0.25, 0.3783], ["Te", "2e", 0.559, 0.25, 0.3337], ["Te", "2e", 0.7554, 0.25, 0.9745]], "relaxed_in": "r²SCAN+rVV10", "before_relaxation": {"source": "a calculated one from the Alexandria database", "space_group": "P2_1/m", "cell": {"a": 9.421, "b": 4.601, "c": 10.113, "beta": 103.17}, "sites": [["Ag", "2e", 0.0738, 0.25, 0.0822], ["Ba", "2e", 0.1825, 0.25, 0.754], ["Bi", "2e", 0.6692, 0.25, 0.6508], ["Te", "2e", 0.109, 0.25, 0.3794], ["Te", "2e", 0.561, 0.25, 0.3362], ["Te", "2e", 0.7591, 0.25, 0.9758]]}}, "notes_on_the_results": {"notes": ["Through its 4 Te, Ag shares edges with 2 Ag, 3 Ba and 2 Bi, and corners with 2 Ag (Ag–Te–Ag 103°), 3 Ba and 1 Bi. Through its 7 Te, Ba shares faces with 2 Ba, edges with 3 Ag, 2 Ba and 4 Bi, and corners with 3 Ag and 6 Bi. Through its 6 Te, Bi shares edges with 2 Ag, 4 Ba and 4 Bi, and corners with 1 Ag and 6 Ba.", "The formation energy is relative to fcc Ag, bcc Ba, rhombohedral Bi and trigonal Te.", "No moments survive from a start with parallel spins.", "The band gap is indirect, from Γ to the zone-boundary point k = (0.5, 0, 0). The least direct gap lies at a point near k = (0.52, 0, −0.23). Here k is in the reciprocal axes of the conventional cell."], "on_the_method": {"known_error": "On compounds with a large volume per atom in our tests, it missed measured formation enthalpies by 0.06 eV per atom and volumes by 1.7% on average. Its competing phases and elements may have used any of our builds. Put on one zero, their energies agreed within 0.13 meV per atom in nine of ten, but about one magnetic run in fifty ended in another state."}}, "run_times": {"relaxation_and_ground_state": ["The learned potential PET-MAD, first guess at the structure, which DFT may not use (12 atoms): 13 s on 4 vCPUs (AMD EPYC).", "r²SCAN+rVV10 single point, 2 runs (12 atoms): 10 s (18 k-points) and 23 s (30 k-points, spin-polarised) on 4 vCPUs (AMD EPYC).", "r²SCAN+rVV10 single point (12 atoms, 100 k-points): 8 s on 16 vCPUs (AMD EPYC).", "r²SCAN+rVV10 relaxation (12 atoms, 30 k-points, 6 steps): 13 s on 16 vCPUs (AMD EPYC).", "r²SCAN+rVV10 single point with band energies (12 atoms, 30 k-points, bands at 69 k-points): 13 s on 16 vCPUs (AMD EPYC).", "r²SCAN+rVV10 single point with band energies, 3 runs (12 atoms, 30 k-points): from 18 s to 20 s (both of those: bands at 10 k-points) on 4 vCPUs (AMD EPYC), summing to 57 s.", "r²SCAN+rVV10+SOC single point with band energies, 2 runs (12 atoms, 18 k-points): 24 s (bands at 14 k-points) and 29 s (with a search for the band edges over many further k-points) on 16 vCPUs (AMD EPYC).", "Together these used 30 vCPU-minutes."]}}